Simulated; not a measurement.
{"formula": "Sr4CaAu2O8", "space_group": "I4/mmm", "property": "band gap", "method": {"name": "HSE06, without phonons or spin–orbit coupling, but for the values that name the coupling", "program": "dft", "known_error": "In our one test on a compound with trivalent Cu, Ag or Au, the mixed-valent AgO, HSE06's gap was a few tenths of an eV narrower than the measured one, though it often overstates other metals' gaps between d levels."}, "notes": ["If this gap lies between the filled and the empty d levels of Au, excitations within that shell can absorb light far below it.", "The change that spin–orbit coupling makes to the gap is from HSE06 made self-consistent with it.", "Coordinates of k are in the reciprocal axes of the conventional cell."], "structure": {"cell": {"a": 8.222, "c": 6.491}, "sites": [["Sr", "8h", 0.2765, 0.2765, 0], ["Ca", "2a", 0, 0, 0], ["Au", "4d", 0, 0.5, 0.25], ["O", "16n", 0, 0.2533, 0.2351]], "relaxed_in": "r²SCAN", "starting_structure": "a calculated one, made by putting other elements into a structure from the Materials Project or the Crystallography Open Database and relaxing it with the learned potential PET-OMat"}, "values": {"band_gap_eV": 2.83, "gap_type": "direct", "valence_top_at": "zone-boundary point k = (1, 0, 0)", "conduction_bottom_at": "zone-boundary point k = (1, 0, 0)", "least_direct_gap_eV": 2.83, "band_gap_with_spin_orbit_eV": 2.84, "least_direct_gap_with_spin_orbit_eV": 2.84}, "ground_state": {"method": "r²SCAN", "program": "dft", "energy_above_hull_meV_per_atom": 42, "band_gap_eV": 1.59, "band_gap_with_spin_orbit_eV": 1.59, "magnetic_order": "none"}, "notes_on_the_results": {"notes": ["In hindsight, the test on AgO probably shows no error of HSE06's."]}, "run_times": {"this_property": ["HSE06 single point with band energies, 2 runs (15 atoms): 20 s (3×3×3 k-mesh, bands at 1 k-point) and 24 s (45 k-points, bands at 4 k-points) on 16 vCPUs (AMD EPYC).", "HSE06+SOC single point with band energies (15 atoms, 3×3×3 k-mesh, bands at 1 k-point): 1.9 min on 16 vCPUs (AMD EPYC).", "Together these used 42 vCPU-minutes."]}}